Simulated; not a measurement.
{"formula": "Ba3TeO6", "space_group": "R-3", "property": "lattice thermal conductivity", "of": {"temperature_K": 300}, "method": {"name": "the phonons' Boltzmann equation by relaxation times, with three-phonon and isotope scattering, and wave-like tunnelling between branches, on forces from r²SCAN", "program": "The DFT code and phono3py 4.13, with our own scripts for the force constants", "known_error": "In our tests near 300 K, some in PBEsol, crystals that were too anharmonic for this method or had imaginary modes came out at 0.3 to 4 times the measured value."}, "notes": ["The crystal is taken as perfectly ordered, and any mixing of its elements on one kind of site, as in a solid solution, would usually lower the conductivity, and greatly if their masses differ widely.", "An element's sites are numbered in the order in which the structure lists them.", "Wavevectors q are in the reciprocal axes of the conventional cell.", "The values leave out spin–orbit coupling.", "The remaining notes are on the crystal's structure and ground state.", "The gap in r²SCAN is typically 20 to 30% too narrow, by our tests."], "caution": "Some of these results are doubtful; see the notes after them.", "values": {"conductivity_W_per_m_K": null}, "structure": {"cell": {"a": 6.321, "c": 14.812}, "sites": [["Ba", "3a", 0, 0, 0], ["Ba", "6c", 0, 0, 0.2564], ["Te", "3b", 0, 0, 0.5], ["O", "18f", 0.0573, 0.454, 0.2425]], "relaxed_in": "r²SCAN", "starting_structure": "a calculated one, made by putting other elements into a structure from the Materials Project or the Crystallography Open Database and relaxing it with the learned potential PET-OMat"}, "ground_state": {"method": "r²SCAN", "program": "dft", "energy_above_hull_meV_per_atom": 17, "magnetic_order": "none"}, "notes_on_the_results": {"notes": ["The conductivity isn't settled, since the fitted force constants give imaginary phonons, among them one of 6i cm⁻¹ at q = (1/2, 0, 1/2) (in the Brillouin zone of R-3), moving the atoms mostly perpendicular to c, with 69% of its kinetic energy on Ba (47% on Ba2 and 21% on Ba1) and 31% on O, which may be the fit's error or a real instability.", "With the imaginary modes simply left out, phono3py gives 0.86 W/(m K) at 300 K, as a mean over directions, with principal values from 0.77 to 0.91. That is by relaxation times and tunnelling, and without four-phonon scattering. It may be far off, and counts as no value. In our test in DFT, five real crystals with modes of up to 110i cm⁻¹ came out at 0.3 to 1.9 times their measured conductivities.", "Its harmonic spectrum, by frozen waves, leaves it unsettled whether any mode is imaginary. The lowest came out at 8i cm⁻¹ at q = (1/2, 0, 1/2).", "The remaining notes are on the crystal's structure and ground state.", "The crystal lies 17 meV per atom above another structure of this formula, one built by analogy with a form of Sr₃TeO₆, in space group P-1."]}, "run_times": {"this_property": ["Drawing of randomly displaced supercells: 1 s on 4 vCPUs (Intel Xeon).", "r²SCAN single point, 130 runs: from 11 s (30 atoms, 4 k-points) to 27 s (40 atoms, 2×2×2 k-mesh) on 4 vCPUs (Intel Xeon), summing to 41 min.", "r²SCAN single point, 16 runs (50 atoms): from 5 s to 13 s (both of those: 2×2×2 k-mesh) on 16 vCPUs, summing to 1.9 min.", "r²SCAN DFPT permittivity and Born charges with their ground state (10 atoms, 4×4×4 k-mesh, further k-points of its own for the field's response): 9 s on 16 vCPUs (AMD EPYC).", "phono3py, harmonic phonons, after a fit of force constants to given forces (10 atoms, 1,215 q-points): 45 s on 16 vCPUs (Intel Xeon).", "phono3py, phonon Boltzmann transport by relaxation times with three-phonon scattering, after a fit of force constants to given forces (10 atoms, 1,215 q-points): 3.0 min on 16 vCPUs (Intel Xeon).", "Together these used 4.3 vCPU-hours."]}}